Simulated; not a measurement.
{"material": "amorphous Ti₀.₉Dy₀.₁O₁.₉₅ on GaN", "family": "amorphous insulators on GaN and silicon carbide", "design": {"channel": "GaN", "host": "Ti", "guest": "Dy", "share": 0.1, "nitrogen": 0}, "what": "one cell of amorphous Ti₀.₉Dy₀.₁O₁.₉₅", "formula": "Dy4Ti32O70", "method": "Quenched from the melt with the learned potential PET-MAD, which also gave the vibrations, and relaxed with its cell in r²SCAN (our DFT code). The gap with vibrations is from one snapshot, so its difference from the gap at rest is noisy. A gap is at Γ. It passes over one filled level for every 20 anions, and up to as many empty ones that are spread over fewer than ten atoms. The number of empty levels that are passed over is 1 in r²SCAN, 1 in HSE06, and in dielectric-dependent PBE0 1 at rest and 0 in the snapshot. So those four gaps may not all end on the same level. With no empty level passed over in each, and the same filled ones, the gaps would be 3.30, 4.48, 4.82 and 4.48 eV. Our DFT code is version 0.2.0, and VASP is version 6.6.1, in our patched build r10. PET-MAD gives forces in two ways, as the gradient of its energy and by a quicker direct prediction, which needn't agree with it. This cell was quenched with the gradient, and the glasses in the method's own check against measurements with the direct forces. The optical permittivity is from r²SCAN in VASP.", "check_against_measurements": {"summary": "Barriers for holes were compared with 18 photoemission values from three groups, mostly of simple oxides on GaN. A change of insulator within one group's values was 0.63 eV off, against 1.03 eV for predicting no change, but among the metal oxides alone it was hardly better than predicting no change. Barriers for electrons failed the same check (1.6 eV off, no better than no change), and oxynitrides, the interface's own dipole and the other properties are unchecked.", "properties": {"barrier for holes": {"bar": "missed, with an error in a change of 0.63 eV, where 0.5 was allowed and predicting no change gives 1.03", "least_change_taken_as_resolved": "0.65 eV"}}, "failed": {"barrier for electrons": "an error in a change of 1.63 eV, against a bar of 0.50 and 1.60 for predicting no change"}}, "known_limit": "Against 12 measured cases on GaN and SiC, ten of this method's conduction edges were within about 0.8 eV, as often high as low. MgO's was about 3 eV too low, and that of an oxide of Al and Ti 1.5 eV too high. So a change in the barrier for electrons between insulators was no better than predicting none. Where our DFT code holds a lanthanide's 4f shell in the core, it uses pslibrary's PAW files with an added f projector. That projector was set by agreement with VASP, so a repeat in VASP isn't wholly independent.", "caveats": ["The learned potential treated Dy as Y. DFT has Dy with its 4f shell in the core, so the edges leave out any 4f levels.", "By our own rule, a cell is partly crystallised if its cations' strongest Bragg peak is over half a perfect crystal's. Glassy ones have 0.15 to 0.4 of it, and some lie between.", "The hybrid's gaps of these glasses can miss those of real films by about 2 eV either way. Silica's is 9.9 eV against a measured 8.9 (Afanas'ev and Stesmans, 2000), and MgO's barriers on GaN are 2.3 eV for holes and 0.1 for electrons, against a measured 1.2 and 2.8 (Supardan and colleagues, 2019)."], "quench_ps": 14.4, "partly_crystallised": false, "density_g_cm3": 4.019, "optical_permittivity_zz": 4.854, "gap_ev": {"r2scan": 3.363, "hse06": 4.565, "dielectric_dependent_pbe0": 4.907, "dielectric_dependent_pbe0_with_vibrations": 4.475}, "cations": {"Dy": {"anions_around": 7.25, "median_bond_angstrom": 2.29}, "Ti": {"anions_around": 5.375, "median_bond_angstrom": 1.915}}, "largest_force_left_ev_angstrom": 0.044, "structure_from_learned_potential": {"lattice_angstrom": [[11.105, 0.0, 0.0], [0.0, 11.105, 0.0], [0.0, 0.0, 11.105]], "sites_fractional": [["O", 0.9899, 0.3138, 0.1801], ["Ti", 0.0875, 0.2317, 0.7893], ["O", 0.7279, 0.3363, 0.3188], ["O", 0.9773, 0.7089, 0.327], ["Ti", 0.8889, 0.0432, 0.1512], ["Ti", 0.3122, 0.7678, 0.3848], ["Ti", 0.0904, 0.7353, 0.2084], ["Ti", 0.0024, 0.1239, 0.5324], ["Ti", 0.3926, 0.994, 0.8569], ["Ti", 0.8905, 0.3148, 0.317], ["O", 0.0674, 0.0378, 0.4056], ["O", 0.0255, 0.9336, 0.606], ["O", 0.0679, 0.6179, 0.0925], ["O", 0.0333, 0.3866, 0.7793], ["O", 0.9278, 0.5739, 0.6041], ["O", 0.3357, 0.3631, 0.4279], ["O", 0.1076, 0.8397, 0.0802], ["Ti", 0.2387, 0.5479, 0.0932], ["O", 0.8734, 0.7454, 0.9795], ["O", 0.8833, 0.8945, 0.2107], ["O", 0.4949, 0.7262, 0.5789], ["O", 0.2673, 0.6345, 0.6939], ["O", 0.4038, 0.1992, 0.6018], ["Ti", 0.1911, 0.0408, 0.2769], ["O", 0.2626, 0.0147, 0.9407], ["O", 0.1104, 0.4851, 0.4123], ["O", 0.0684, 0.0686, 0.1554], ["O", 0.5046, 0.9859, 0.9914], ["O", 0.4155, 0.7753, 0.0804], ["O", 0.4523, 0.2628, 0.1241], ["O", 0.2432, 0.6505, 0.9503], ["O", 0.4532, 0.1586, 0.845], ["Ti", 0.3704, 0.0347, 0.5376], ["Ti", 0.7929, 0.7904, 0.3188], ["Ti", 0.6873, 0.5075, 0.3506], ["O", 0.9402, 0.1551, 0.7901], ["O", 0.5754, 0.5072, 0.2298], ["O", 0.4523, 0.8129, 0.3321], ["O", 0.6477, 0.8473, 0.125], ["Ti", 0.1089, 0.9773, 0.9886], ["O", 0.4113, 0.4273, 0.634], ["Ti", 0.4834, 0.4291, 0.1235], ["O", 0.604, 0.3916, 0.003], ["O", 0.3028, 0.0983, 0.3943], ["O", 0.6991, 0.1544, 0.8231], ["O", 0.2305, 0.6528, 0.2496], ["O", 0.1184, 0.1708, 0.6384], ["Ti", 0.1225, 0.2607, 0.1008], ["Dy", 0.5899, 0.1725, 0.002], ["O", 0.5052, 0.2268, 0.366], ["Ti", 0.4111, 0.1555, 0.2485], ["Ti", 0.5883, 0.8167, 0.4787], ["Ti", 0.9897, 0.5824, 0.4515], ["O", 0.8332, 0.0765, 0.5541], ["O", 0.7734, 0.6557, 0.2007], ["Ti", 0.7284, 0.722, 0.0622], ["Ti", 0.0295, 0.723, 0.9479], ["O", 0.9644, 0.2615, 0.4532], ["Ti", 0.613, 0.5038, 0.8771], ["O", 0.1666, 0.862, 0.3117], ["O", 0.8708, 0.493, 0.3724], ["Ti", 0.486, 0.3318, 0.4967], ["Ti", 0.9019, 0.4938, 0.7409], ["O", 0.3262, 0.4555, 0.2104], ["O", 0.8787, 0.8327, 0.4695], ["O", 0.0224, 0.6079, 0.8313], ["Ti", 0.2702, 0.4913, 0.3677], ["Ti", 0.0428, 0.8581, 0.4524], ["O", 0.2355, 0.2079, 0.2089], ["O", 0.5163, 0.9902, 0.4962], ["Dy", 0.2019, 0.8277, 0.6901], ["O", 0.8242, 0.9295, 0.7825], ["O", 0.2572, 0.3114, 0.7967], ["Ti", 0.4175, 0.6953, 0.9404], ["Ti", 0.4072, 0.2817, 0.741], ["O", 0.1067, 0.7247, 0.5178], ["Dy", 0.6713, 0.1119, 0.392], ["Ti", 0.4147, 0.596, 0.6377], ["Ti", 0.8376, 0.9241, 0.6179], ["O", 0.2888, 0.8779, 0.5092], ["O", 0.6309, 0.2333, 0.5564], ["O", 0.3985, 0.5213, 0.0132], ["O", 0.6894, 0.9094, 0.358], ["Ti", 0.835, 0.0626, 0.8728], ["O", 0.5764, 0.3588, 0.771], ["O", 0.1079, 0.1809, 0.954], ["Ti", 0.6967, 0.2673, 0.6996], ["O", 0.3247, 0.996, 0.6994], ["O", 0.0924, 0.8571, 0.8585], ["O", 0.3339, 0.9983, 0.1938], ["O", 0.6861, 0.6842, 0.4101], ["Dy", 0.1935, 0.5001, 0.8233], ["O", 0.7658, 0.5295, 0.8335], ["O", 0.3902, 0.8196, 0.8376], ["O", 0.8227, 0.3628, 0.6769], ["O", 0.8429, 0.1407, 0.2776], ["O", 0.9474, 0.9991, 0.9831], ["O", 0.1735, 0.4118, 0.0277], ["O", 0.6887, 0.8642, 0.5976], ["Ti", 0.4936, 0.9115, 0.1401], ["O", 0.6031, 0.6482, 0.977], ["O", 0.4841, 0.5863, 0.7957], ["O", 0.3408, 0.6125, 0.456], ["O", 0.5849, 0.4642, 0.4703], ["O", 0.767, 0.0954, 0.0406], ["O", 0.5514, 0.0664, 0.2123]]}, "structure_after_r2scan": {"lattice_angstrom": [[11.135, -0.071, 0.113], [-0.071, 10.935, 0.047], [0.113, 0.047, 11.205]], "sites_fractional": [["O", 0.9907, 0.3162, 0.1783], ["Ti", 0.0911, 0.2292, 0.788], ["O", 0.7281, 0.3447, 0.2969], ["O", 0.9756, 0.7097, 0.3289], ["Ti", 0.8854, 0.0467, 0.1502], ["Ti", 0.3117, 0.7698, 0.3822], ["Ti", 0.0911, 0.7358, 0.2108], ["Ti", 0.9999, 0.1318, 0.5308], ["Ti", 0.3941, 0.9918, 0.8587], ["Ti", 0.8895, 0.3203, 0.3115], ["O", 0.0661, 0.0408, 0.4074], ["O", 0.0267, 0.929, 0.6108], ["O", 0.0667, 0.6143, 0.0979], ["O", 0.0355, 0.3841, 0.7845], ["O", 0.9298, 0.5697, 0.6061], ["O", 0.3381, 0.3641, 0.4301], ["O", 0.1024, 0.8411, 0.0828], ["Ti", 0.2368, 0.5471, 0.095], ["O", 0.8726, 0.7401, 0.9884], ["O", 0.8753, 0.8946, 0.2068], ["O", 0.4877, 0.7324, 0.5777], ["O", 0.2657, 0.6322, 0.6956], ["O", 0.4074, 0.1985, 0.6003], ["Ti", 0.189, 0.0456, 0.2783], ["O", 0.2661, 0.0119, 0.9461], ["O", 0.1101, 0.4815, 0.4107], ["O", 0.0668, 0.0719, 0.1573], ["O", 0.5011, 0.9867, 0.9932], ["O", 0.4141, 0.7711, 0.0794], ["O", 0.4529, 0.2605, 0.1232], ["O", 0.2402, 0.6524, 0.9529], ["O", 0.4561, 0.158, 0.8409], ["Ti", 0.3687, 0.0344, 0.5395], ["Ti", 0.7959, 0.791, 0.3245], ["Ti", 0.6912, 0.5134, 0.3326], ["O", 0.9452, 0.1494, 0.7941], ["O", 0.5711, 0.5124, 0.2198], ["O", 0.4493, 0.8185, 0.3229], ["O", 0.6439, 0.8443, 0.124], ["Ti", 0.1078, 0.9788, 0.9855], ["O", 0.4215, 0.4284, 0.6289], ["Ti", 0.4808, 0.4296, 0.1189], ["O", 0.6006, 0.3917, 0.9965], ["O", 0.3046, 0.0966, 0.3942], ["O", 0.7008, 0.1488, 0.8217], ["O", 0.2315, 0.6555, 0.2486], ["O", 0.1162, 0.1775, 0.633], ["Ti", 0.1222, 0.2553, 0.1016], ["Dy", 0.5891, 0.173, 0.9969], ["O", 0.5071, 0.2291, 0.3627], ["Ti", 0.4125, 0.1534, 0.2496], ["Ti", 0.5951, 0.8219, 0.4861], ["Ti", 0.9914, 0.5797, 0.4529], ["O", 0.8353, 0.0784, 0.5651], ["O", 0.7676, 0.6503, 0.2083], ["Ti", 0.7237, 0.7172, 0.0673], ["Ti", 0.0283, 0.7198, 0.9548], ["O", 0.9578, 0.2666, 0.4504], ["Ti", 0.6135, 0.5041, 0.8711], ["O", 0.1658, 0.8638, 0.3139], ["O", 0.8704, 0.4935, 0.3726], ["Ti", 0.4933, 0.3359, 0.4915], ["Ti", 0.9051, 0.4926, 0.7448], ["O", 0.3253, 0.4552, 0.209], ["O", 0.8813, 0.84, 0.4697], ["O", 0.0223, 0.6063, 0.8358], ["Ti", 0.2711, 0.4893, 0.3672], ["Ti", 0.0461, 0.8584, 0.4564], ["O", 0.2339, 0.2102, 0.2123], ["O", 0.5166, 0.9901, 0.5001], ["Dy", 0.2003, 0.826, 0.6918], ["O", 0.8266, 0.9237, 0.7875], ["O", 0.2602, 0.3109, 0.7934], ["Ti", 0.4173, 0.6932, 0.9399], ["Ti", 0.4108, 0.2817, 0.7374], ["O", 0.1044, 0.7188, 0.5162], ["Dy", 0.6689, 0.1144, 0.3885], ["Ti", 0.4139, 0.5982, 0.6386], ["Ti", 0.8433, 0.9229, 0.6248], ["O", 0.2836, 0.8778, 0.5096], ["O", 0.6361, 0.2396, 0.5496], ["O", 0.3932, 0.5188, 0.0083], ["O", 0.6922, 0.9128, 0.363], ["Ti", 0.8352, 0.0594, 0.8766], ["O", 0.5818, 0.3576, 0.7661], ["O", 0.111, 0.1765, 0.9535], ["Ti", 0.6995, 0.2616, 0.6964], ["O", 0.3207, 0.9949, 0.7008], ["O", 0.0917, 0.8585, 0.8622], ["O", 0.3321, 0.9995, 0.1928], ["O", 0.6869, 0.6885, 0.4142], ["Dy", 0.1942, 0.4988, 0.83], ["O", 0.7671, 0.5344, 0.8291], ["O", 0.3894, 0.8175, 0.8358], ["O", 0.8295, 0.3543, 0.6845], ["O", 0.8411, 0.1428, 0.279], ["O", 0.9451, 0.9991, 0.9876], ["O", 0.1734, 0.4086, 0.0283], ["O", 0.6932, 0.8582, 0.6045], ["Ti", 0.4882, 0.9081, 0.1445], ["O", 0.6019, 0.6462, 0.9761], ["O", 0.4833, 0.5855, 0.7944], ["O", 0.3382, 0.6141, 0.4537], ["O", 0.5881, 0.4681, 0.4547], ["O", 0.7658, 0.1005, 0.0412], ["O", 0.5509, 0.0627, 0.2155]]}, "run_times": ["r²SCAN and HSE06 on the channel's crystal in our DFT code (4 atoms): 11 s on 16 vCPUs (Intel Xeon).", "melt and quench of the insulator on the channel with PET-MAD, 10 runs (286 atoms): 1,099 to 1,858 s each on 16 vCPUs (AMD EPYC).", "r²SCAN relaxation of the stack in our DFT code, 10 runs (376 atoms): 395 to 1,068 s each on 16 vCPUs (AMD EPYC, Intel Xeon).", "melt, quench and vibrations of the glass with PET-MAD, on its energy's gradient, 6 runs (106 atoms): 3,571 to 3,688 s each on 4 vCPUs (AMD EPYC).", "r²SCAN relaxation of the glass in our DFT code, 6 runs (106 atoms): 154 to 580 s each on 16 vCPUs (AMD EPYC).", "levels of the glass in our DFT code, once with HSE06 and twice with dielectric-dependent PBE0, 6 runs (106 atoms): 345 to 562 s each on 16 vCPUs (AMD EPYC, Intel Xeon)."]}